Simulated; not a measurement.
{"formula": "ZnSc2VO6", "space_group": "P1", "property": "orbital make-up of the electronic states", "method": {"name": "r²SCAN+U (U = 1 eV on V), with Löwdin's projections of the states", "program": "our DFT code", "known_error": "In our tests on eleven compounds of Cr to Ni, VASP's U, which acts on other orbitals than our DFT code's, gave the d states 1 to 9 points more of the valence edge, in one made the lowest empty state another band's, and moved the d states' centre up by up to 0.4 eV and the anion's p down by up to 0.6 in the five where those were compared, while another choice of orbitals often changes a share by 10 to 60% of itself."}, "notes": ["Our DFT code projects the states on free atoms' orbitals, made orthogonal by Löwdin's method, and our own script averages over energy, so counts and shares are approximate.", "A shell's centre is the mean energy of the middle 80% of its filled states, over all its element's atoms, and its marks are the means around their 10% and 90% points. Its count includes its share of the bonds, so a formally empty shell has one too.", "What a shell has below the lowest energy that is counted, as in the 2s bands of N, O and F, is left out, so its count can be short.", "In our tests against measurement (in arXiv:1505.05245 and arXiv:2007.11150), r²SCAN put the d states of Zn and Cd 1.6 to 3.2 eV too high.", "Energies are from the valence-band top, and states are counted down to −12 eV, or −17 for Zn 3d. A shell may have gaps between its marks, so its centre is a mean and needn't be a level. Weight in a distant band can pull a mark far out, and the centre too.", "The U lowers the filled states of the shell that it acts on and raises the empty ones, so these figures depend on its size.", "The shares of the highest filled and the lowest empty state are means over any states that are degenerate with them. Those within 0.3 eV can differ, since a flatter band nearby can outweigh that state.", "The rest of the states lies in shells that aren't named, such as most elements' outer s, or in no orbital, as between the atoms. Most metals' empty p shells aren't projected on, so their neighbours' counts and shares take in part of that weight.", "The d shell of Sc is wide enough to take in part of the neighbours' states, so its weight in the filled states can be too high.", "The remaining notes are on the crystal's structure and ground state.", "r²SCAN+U can choose the wrong magnetic order, or give one to a crystal that really has none.", "A U can give moments to a compound with one d electron that really has none, as it does the metal SrVO₃, and VO₂, whose ions really pair."], "caution": "The crystal's structure or ground state is in some doubt; see the notes after the results.", "values": {"filled_shells": {"Zn 3d": {"electrons_per_atom": 9.9, "centre_eV": -5.68, "lower_mark_eV": -6.4, "upper_mark_eV": -3.4}, "Sc 3d": {"electrons_per_atom": 1.2, "centre_eV": -4.08, "lower_mark_eV": -5.9, "upper_mark_eV": -2.3}, "V 3d": {"electrons_per_atom": 2.9, "centre_eV": -3.52, "lower_mark_eV": -5.8, "upper_mark_eV": -0.1}, "O 2p": {"electrons_per_atom": 5.0, "centre_eV": -3.58, "lower_mark_eV": -5.8, "upper_mark_eV": -1.9}}, "shares_within_0.3_eV_of_the_valence_band_top_percent": {"V 3d": 65, "O 2p": 28, "Sc 3d": 3, "Zn 3d": 1, "the rest": 3}, "shares_within_0.3_eV_of_the_conduction_band_bottom_percent": {"V 3d": 75, "O 2p": 17, "Sc 3d": 5, "the rest": 3}, "shares_of_the_highest_filled_state_percent": {"V 3d": 61, "O 2p": 33, "Sc 3d": 2, "Zn 3d": 1, "the rest": 3}, "shares_of_the_lowest_empty_state_percent": {"V 3d": 76, "O 2p": 13, "Sc 3d": 5, "the rest": 6}, "other_spins_edge_below_the_valence_band_top_eV": 1.42, "other_spins_edge_above_the_conduction_band_bottom_eV": 0.69, "top_and_bottom_have_opposite_spins": false}, "structure": {"cell": {"a": 5.155, "b": 5.199, "c": 5.548, "alpha": 91.34, "beta": 117.37, "gamma": 119.05}, "sites": [["Zn", "1a", 0, 0, 0], ["Sc", "1a", 0.4538, 0.2141, 0.6668], ["Sc", "1a", 0.467, 0.7329, 0.1753], ["V", "1a", 0.0479, 0.5213, 0.5556], ["O", "1a", 0.2429, 0.7928, 0.3738], ["O", "1a", 0.2501, 0.9145, 0.8585], ["O", "1a", 0.5307, 0.6151, 0.8437], ["O", "1a", 0.6171, 0.4392, 0.3787], ["O", "1a", 0.9596, 0.3259, 0.8484], ["O", "1a", 0.9642, 0.1485, 0.358]], "relaxed_in": "r²SCAN+U (U = 1 eV on V)", "starting_structure": "a calculated one from the Alexandria database"}, "ground_state": {"method": "r²SCAN+U", "program": "our DFT code", "energy_above_hull_meV_per_atom": 45, "magnetic_order": "ferromagnetic"}, "notes_on_the_results": {"notes": ["The remaining notes are on the crystal's structure and ground state.", "The electrons with a U may settle in several states, and this is the lowest that a search found in this cell."]}, "run_times": {"this_property": ["Our DFT code, r²SCAN+U single point with density of states (10 atoms, 252 k-points, 2,340-point k-mesh for the density of states, spin-polarised): 2.5 min on 16 vCPUs (AMD EPYC)."]}}